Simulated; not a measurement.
{"formula": "HgCd3Te4", "space_group": "P-4m2", "property": "second-order optical susceptibility", "method": {"name": "r²SCAN perturbation theory to third order, for the electrons at low frequency with the ions held, on the structure from r²SCAN+rVV10", "program": "The DFT code, with our own scripts for the figures over directions", "known_error": "In our tests on CdTe, ZnGeP₂, GaAs and ZnO, whose gaps in r²SCAN are under 1.5 eV, the largest entries were 1.2, 1.2, 1.35 and 3.2 times those measured with infrared light (ZnO's by Zu et al., arXiv:2304.14532), and a smaller entry was far rougher."}, "notes": ["The response has local fields but no excitons, and keeps r²SCAN's own gap, which is about 0.7 eV on its k-mesh, though a mesh can miss the band edges.", "d is half of χ⁽²⁾, in Voigt's notation with x, y and z along a, b and c. Symmetry, and Kleinman's at low frequency, gives the entries that aren't listed, and all change sign in the inverted crystal.", "A powder's d is Kurtz and Perry's root mean square over orientations, which ignores phase matching. The largest d is a size, without its sign.", "If spin–orbit coupling, which this response leaves out, makes the real gap narrower than r²SCAN's is without it, the electrons' response is probably larger, and if it closes or inverts the gap these values don't hold.", "The tests that give the known error had no compound of Hg.", "The remaining notes are on the crystal's structure and ground state.", "The ground state's two gaps alone don't show whether spin–orbit coupling has inverted the bands.", "Without spin–orbit coupling, a narrow gap in r²SCAN+rVV10 of a compound of Sb, Te, Hg or Tl can be too wide as well as too narrow.", "With spin–orbit coupling a gap in r²SCAN+rVV10 is usually too narrow, unless the bands are inverted, so it needn't be nearer the real one than the gap without."], "structure": {"cell": {"a": 4.611, "c": 13.03}, "sites": [["Hg", "1a", 0, 0, 0], ["Cd", "1d", 0, 0, 0.5], ["Cd", "2f", 0.5, 0.5, 0.2501], ["Te", "2g", 0, 0.5, 0.1256], ["Te", "2g", 0, 0.5, 0.625]], "relaxed_in": "r²SCAN+rVV10", "starting_structure": "a calculated one from the Alexandria database"}, "values": {"powder_d_pm_per_V": 117, "largest_d_with_pump_and_harmonic_polarised_alike_pm_per_V": 160, "light_polarised_for_that_d": "at θ = 55° from z and φ = 0° from x", "d_pm_per_V": {"d31": -139}, "refractive_indices_for_light_polarised": {"across c": 2.97, "along c": 2.938}, "miller_ratio_pm_per_V": 0.251}, "ground_state": {"method": "r²SCAN+rVV10", "program": "dft", "energy_above_hull_meV_per_atom": 3, "magnetic_order": "none"}, "notes_on_the_results": {"notes": ["Miller's ratio is the powder's d over the cube of the mean linear susceptibility. The run bounds its own numerical error at 0.25 pm/V in an entry of d."]}, "run_times": {"this_property": ["r²SCAN DFPT Raman tensors and χ⁽²⁾ with their ground state (8 atoms, 50 k-points, 605-point k-mesh for the density and further k-points of its own for the field's response): 14 min on 16 vCPUs (AMD EPYC)."]}}